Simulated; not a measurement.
{"reaction": "B(OEt)3 + NH3 → B(NH2)(OEt)2 + EtOH", "what": "Exchange of OEt in triethoxyborane (TEB) with NH3, in the gas", "ligands": {"OEt": "ethoxo", "NH2": "amido"}, "about": "Each species is calculated as one uncharged molecule in vacuum, in its lowest form found, whatever its form in a real solid, liquid or vapour. Molecules are chosen to fill series, and some have never been made.", "series": ["Exchange of OEt in M(OEt)3 with NH3, in the gas", "Exchange of X in BX3 with NH3, in the gas", "Exchange of OEt in B(OEt)3 with a co-reactant, in the gas"], "method": {"program": "The DFT code, in Gaussian basis sets, with all electrons and scalar relativity (X2C).", "structures": "Shapes, conformers and spins were searched with the learned potential OrbMol-v2. The lowest few of each spin were then relaxed in PBE0-D3(BJ), which also gave the harmonic vibrations. That used x2c-TZVPPall on C and H, and the energies' basis on other atoms.", "energies": "Single points on those structures, each with a search for lower electronic states, in x2c-TZVPPall (quadruple zeta from K on) with added diffuse functions, and with no counterpoise correction. Open shells are unrestricted, and so is a singlet where that lowers it. Each species has the spin that is lowest in ωB97M-V, which is the main method. ωB97M(2) is a double hybrid.", "CCSD(T)": "On restricted Hartree–Fock orbitals, in x2c-TZVPPall, plus MP2's change on going to x2c-QZVPPall with added diffuse functions. Hf to Hg instead have cc-pwCVTZ-PP and cc-pwCVQZ-PP, with core potentials. The valence is correlated, with any shells just under it, and the rest is frozen. It isn't extrapolated to a complete basis.", "thermal_terms": "An ideal gas at 1 bar, of rigid rotors with PBE0-D3(BJ)'s unscaled harmonic vibrations. The entropy of modes under about 100 cm⁻¹ is damped by Grimme's formula. Only one conformer counts, so entropies and free energies of floppy molecules are rough. All the methods share these terms, and the spin–orbit shift.", "charges_and_bond_orders": "Intrinsic charges and spin populations come from the DFT code's own form of intrinsic atomic orbitals, and bond orders are Wiberg–Mayer indices in similar orbitals.", "spin_orbit_coupling": "Only degenerate radicals' first-order lowering is counted, from their PBE0 orbitals, or for a free atom from the DFT code's built-in PBE atom."}, "check_against_measurements": "This reaction counts as unchecked, as the check had too few cases like it. On 30 measured exchange enthalpies (nearly all the mean, per ligand, of replacing all of a centre's halides, methyls or hydrides with HF or water), ωB97M-V is off by a mean of 5 kJ/mol (11%), and passes the marks that were set beforehand.", "check_of_the_search": "Of 139 random reactions that were searched again, with 2.5 times the effort and other random starts, 0 of 263 species and 2 of 32 saddles came out over 4 kJ/mol lower. The largest fall in a barrier was 41 kJ/mol (13%). The reaction enthalpies moved by a mean of 0.1 kJ/mol (0.04%). That leaves out 1 whose repeat hadn't ended.", "products_less_reactants": {"enthalpy_at_298_K_kJ_per_mol": {"ωB97M-V": 37.8, "PBE0-D3(BJ)": 33.4, "r²SCAN-D4": 38.0, "ωB97M(2)": 38.1, "CCSD(T)": 40.7}, "agreement": "The 5 values agree on its sign. They span 7 kJ/mol, or 19% of ωB97M-V's.", "its_parts_kJ_per_mol": {"ωB97M-V electronic energy": 38.4, "spin–orbit shift": 0.0, "PBE0-D3(BJ) zero-point energy": 1.5, "heating to 298 K": -2.2}, "PBE0-D3(BJ)_entropy_at_298_K_J_per_mol_K": 40, "ωB97M-V_Gibbs_energy_at_1_bar_kJ_per_mol": {"298 K": 26, "500 K": 16, "700 K": 6}, "D3(BJ)_dispersion's_part_of_PBE0's_value_kJ_per_mol": 4.6}, "barrier": {"path": "One step, in the reactant's spin, in which one molecule of the co-reactant binds to the centre, and passes a hydrogen to the leaving ligand's donor atom. No other mechanism was searched, and one may be faster. Any complex of the two reactants isn't calculated here. Where a Lewis acid meets a base such as NH3 or H2O, the barrier from their complex can be higher by 100 kJ/mol or more.", "search": "It's the lowest found in 48 tries with the learned potential OrbMol-v2, refined in PBE0-D3(BJ). Only the potential's own saddle, which lies close by, was followed downhill to both sides.", "check_against_measurements": "This kind of step is unchecked, as the check had no such case. A check on 9 measured activation energies (of β-hydride elimination from alkyls of B, Al and Ga, and of the decay of SiH4, Si2H6 and GeH4) missed its marks, as only 5 gave a saddle in PBE0. With ωB97M-V added for such saddles, 9 of the same cases give one, and ωB97M-V is off by a mean of 10 kJ/mol (6.3%), and most on Si2H6, whose saddle lies under its products. Its changes between like molecules are 83% off, and too few are clear for a verdict.", "from_the_separate_reactants_to_the_saddle_without_tunnelling": {"enthalpy_at_298_K_kJ_per_mol": {"ωB97M-V": 101.8, "PBE0-D3(BJ)": 92.4, "r²SCAN-D4": 93.0, "ωB97M(2)": 104.6, "CCSD(T)": 105.5}, "agreement": "The 5 values agree on its sign. They span 13 kJ/mol, or 13% of ωB97M-V's.", "its_parts_kJ_per_mol": {"ωB97M-V electronic energy": 109.8, "spin–orbit shift": 0.0, "PBE0-D3(BJ) zero-point energy": -2.6, "heating to 298 K": -5.3}, "PBE0-D3(BJ)_entropy_at_298_K_J_per_mol_K": -153, "ωB97M-V_Gibbs_energy_at_1_bar_kJ_per_mol": {"298 K": 147, "500 K": 178, "700 K": 209}, "D3(BJ)_dispersion's_part_of_PBE0's_value_kJ_per_mol": -11.3}, "saddle_in_PBE0-D3(BJ)": {"imaginary_wavenumber_cm⁻¹": 1272, "breaking": [{"bond": "N–H", "length_Å": 1.335, "order": 0.39}, {"bond": "B–O", "length_Å": 1.616, "order": 0.6}], "forming": [{"bond": "O–H", "length_Å": 1.18, "order": 0.42}, {"bond": "B–N", "length_Å": 1.574, "order": 0.77}], "moving_hydrogen's_intrinsic_charge_e": 0.38, "centre's_intrinsic_charge_e": 0.62, "atoms_Å": "B 0.000 0.000 0.000; C 0.521 -3.534 0.964; C -0.255 -2.353 0.436; O 0.533 -1.194 0.539; H 0.799 -3.377 2.007; H -0.075 -4.447 0.898; H 1.436 -3.678 0.387; H -1.188 -2.231 1.006; H -0.548 -2.524 -0.607; C -0.349 -0.424 -3.653; C 0.400 -0.363 -2.344; O -0.481 0.027 -1.320; H -0.783 0.549 -3.890; H 0.320 -0.712 -4.466; H -1.159 -1.153 -3.598; H 0.844 -1.341 -2.117; H 1.227 0.355 -2.414; C 3.351 0.337 -0.083; C 2.344 0.893 0.893; O 1.106 1.153 0.242; H 3.008 -0.620 -0.476; H 4.310 0.181 0.416; H 3.504 1.026 -0.915; H 2.692 1.844 1.305; H 2.189 0.192 1.717; N -0.997 0.779 0.936; H 0.164 1.438 0.894; H -1.257 0.318 1.795; H -1.808 1.172 0.482"}}, "rates": {"method": "Transition-state theory for this one path, with no tunnelling or recrossing, for a free precursor molecule in 100 Pa of the co-reactant. It's capped where the step or its reverse would outrun the collisions of hard spheres 5 Å across. Where the two bind by over about 90 kJ/mol, most of the precursor can be held as their complex, and reacts more slowly than this. It's the forward rate alone, in the high-pressure limit, so a small molecule at a reactor's pressure can be far slower, and a surface far faster. The rates aren't checked against measurements, and an error of 10 kJ/mol changes one 8-fold at 300 °C. The methods share their entropies, whose error can be tenfold too, and isn't in the spread.", "200 °C": {"log10_of_the_rate_per_s": {"ωB97M-V": -9.3, "PBE0-D3(BJ)": -8.2, "r²SCAN-D4": -8.3, "ωB97M(2)": -9.6, "CCSD(T)": -9.7}, "spread_across_methods_in_powers_of_ten": 1.4, "in_ωB97M-V": {"set_by": "the saddle", "ΔH_kJ_per_mol": 102, "log10_of_the_prefactor_of_exp(−ΔH/RT)_per_s": 2.0}}, "300 °C": {"log10_of_the_rate_per_s": {"ωB97M-V": -7.2, "PBE0-D3(BJ)": -6.4, "r²SCAN-D4": -6.4, "ωB97M(2)": -7.5, "CCSD(T)": -7.5}, "spread_across_methods_in_powers_of_ten": 1.2, "in_ωB97M-V": {"set_by": "the saddle", "ΔH_kJ_per_mol": 103, "log10_of_the_prefactor_of_exp(−ΔH/RT)_per_s": 2.2}}, "400 °C": {"log10_of_the_rate_per_s": {"ωB97M-V": -5.8, "PBE0-D3(BJ)": -5.0, "r²SCAN-D4": -5.1, "ωB97M(2)": -6.0, "CCSD(T)": -6.0}, "spread_across_methods_in_powers_of_ten": 1.0, "in_ωB97M-V": {"set_by": "the saddle", "ΔH_kJ_per_mol": 104, "log10_of_the_prefactor_of_exp(−ΔH/RT)_per_s": 2.3}}}, "species": [{"species": "B(OEt)3", "name": "triethoxyborane (TEB)", "formula": "C6H15BO3", "spin": "singlet", "starts_relaxed": {"by the learned potential": 48, "by DFT, until clearly higher": 3}, "in_PBE0-D3(BJ)": {"bonds_to_the_centre": [{"ligand": "OEt", "count": 3, "distances_Å": {"B–O": 1.364}, "bond_order": 1.07, "relaxed_force_constant_N_per_m": 605, "ligand's_intrinsic_charge_e": -0.22}], "angles_degrees": {"O–B–O": [120]}, "centre's_charge_e": {"intrinsic": 0.67, "Bader": 2.38}, "dipole_moment_D": 0.3, "highest_filled_level_eV": -8.01, "orbital_gap_eV": 7.88, "zero_point_energy_kJ_per_mol": 575.5, "entropy_at_298_K_J_per_mol_K": 454, "strongest_harmonic_infrared_bands_[cm⁻¹,km/mol]": [[1368, 487], [1401, 212], [1456, 423], [1523, 208], [3055, 185]], "atoms_Å": "B 0.000 0.000 0.000; C -2.081 -1.975 1.423; C -0.705 -2.162 0.828; O 0.072 -0.981 0.944; H -2.635 -1.212 0.875; H -2.646 -2.909 1.373; H -2.010 -1.672 2.469; H -0.780 -2.457 -0.222; H -0.159 -2.943 1.361; C -1.979 1.853 -1.705; C -0.907 0.855 -2.074; O -0.793 -0.166 -1.097; H -1.720 2.368 -0.779; H -2.090 2.601 -2.493; H -2.940 1.353 -1.569; H -1.155 0.355 -3.013; H 0.055 1.359 -2.201; C 0.741 1.960 2.422; C 1.538 1.347 1.294; O 0.732 1.142 0.146; H 0.287 2.900 2.107; H 1.388 2.161 3.279; H -0.050 1.281 2.744; H 1.984 0.402 1.611; H 2.344 2.017 0.987"}}, {"species": "NH3", "name": "ammonia", "formula": "H3N", "smiles": "N", "spin": "singlet"}, {"species": "B(NH2)(OEt)2", "name": "aminodiethoxyborane", "formula": "C4H12BNO2", "spin": "singlet", "starts_relaxed": {"by the learned potential": 40, "by DFT, until clearly higher": 3}, "in_PBE0-D3(BJ)": {"bonds_to_the_centre": [{"ligand": "NH2", "count": 1, "distances_Å": {"B–N": 1.413}, "bond_order": 1.19, "relaxed_force_constant_N_per_m": 601, "ligand's_intrinsic_charge_e": -0.12}, {"ligand": "OEt", "count": 2, "distances_Å": {"B–O": 1.374}, "bond_order": 1.04, "relaxed_force_constant_N_per_m": 573, "ligand's_intrinsic_charge_e": -0.25}], "angles_degrees": {"N–B–O": [118, 123], "O–B–O": [119]}, "centre's_charge_e": {"intrinsic": 0.6, "Bader": 2.35}, "dipole_moment_D": 1.61, "highest_filled_level_eV": -7.31, "orbital_gap_eV": 7.09, "zero_point_energy_kJ_per_mol": 457.2, "entropy_at_298_K_J_per_mol_K": 416, "strongest_harmonic_infrared_bands_[cm⁻¹,km/mol]": [[291, 158], [1368, 309], [1403, 335], [1452, 194], [1626, 257]], "atoms_Å": "B 0.000 0.000 0.000; N 1.136 -0.829 0.136; H 1.162 -1.560 0.822; H 1.971 -0.740 -0.409; C 0.615 2.461 -2.678; C 0.992 1.304 -1.787; O -0.081 1.019 -0.918; H 0.393 3.347 -2.082; H -0.269 2.216 -3.269; H 1.432 2.699 -3.361; H 1.888 1.553 -1.205; H 1.225 0.421 -2.394; C -3.192 -0.036 -0.305; C -2.247 0.535 0.728; O -1.062 -0.231 0.831; H -2.743 0.004 -1.299; H -3.431 -1.075 -0.074; H -4.122 0.535 -0.327; H -2.711 0.519 1.717; H -2.005 1.573 0.487"}}, {"species": "EtOH", "name": "ethanol", "formula": "C2H6O", "smiles": "CCO", "spin": "singlet"}], "run_times": ["search over shapes, conformers and spins, with the learned potential OrbMol-v2, 4 runs (4 to 25 atoms): 11 to 128 s each on 4 vCPUs (AMD EPYC, Intel Xeon).", "PBE0-D3(BJ) relaxations and vibrations, in the DFT code, 2 runs (20 to 25 atoms): 63 to 110 s each on 8 vCPUs (AMD EPYC).", "single points in four functionals, with PBE0's charges and bond orders, in the DFT code, 2 runs (20 to 25 atoms): 55 to 94 s each on 8 vCPUs (AMD EPYC).", "PBE0-D3(BJ) relaxations and vibrations, in the DFT code, 2 runs (4 to 9 atoms): 7 to 13 s each on 4 vCPUs (AMD EPYC).", "single points in four functionals, with PBE0's charges and bond orders, in the DFT code, 2 runs (4 to 9 atoms): 15 to 28 s each on 4 vCPUs (AMD EPYC).", "CCSD(T) in a triple-zeta basis, and MP2 in a quadruple-zeta one, in the DFT code (25 atoms): 410 s on 32 vCPUs (AMD EPYC).", "CCSD(T) in a triple-zeta basis, and MP2 in a quadruple-zeta one, in the DFT code (4 atoms): 3 s on 4 vCPUs (AMD EPYC).", "CCSD(T) in a triple-zeta basis, and MP2 in a quadruple-zeta one, in the DFT code (20 atoms): 186 s on 16 vCPUs (AMD EPYC).", "CCSD(T) in a triple-zeta basis, and MP2 in a quadruple-zeta one, in the DFT code (9 atoms): 7 s on 8 vCPUs (AMD EPYC).", "search for the saddle point, with the learned potential OrbMol-v2 (29 atoms): 815 s on 4 vCPUs (AMD EPYC).", "PBE0-D3(BJ) saddle search and vibrations, in the DFT code (29 atoms): 72 s on 16 vCPUs (AMD EPYC).", "single points in four functionals, with PBE0's charges and bond orders, in the DFT code (29 atoms): 65 s on 16 vCPUs (AMD EPYC).", "CCSD(T) in a triple-zeta basis, and MP2 in a quadruple-zeta one, in the DFT code (29 atoms): 39 s on one H100."]}